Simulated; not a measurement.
{"formula": "MgInTiS4", "space_group": "Imma", "property": "phonon spectrum", "method": {"name": "harmonic phonons by finite displacements in r²SCAN", "program": "Our DFT code for the forces and phonopy 4.13 for the interpolation, with our own scripts for the force constants and sums", "known_error": "In our tests of r²SCAN, 11 of 136 crystals with a measured structure had an imaginary mode, and in 7 crystals whose lowest mode was at 20i to 73i cm⁻¹, VASP's lay within 9 cm⁻¹ of it."}, "notes": ["The force constants are from frozen waves at 5 distinct wavevectors, on a superlattice that is at least 14 Å across. The softest waves were calculated again with more k-points.", "The zone's boundary is listed only where a wave doubles the cell.", "The dispersion's lines are in the reciprocal axes of the conventional cell, and run from Γ up to the wave that doubles the primitive cell. A point with * is interpolated, which is least sure for the lowest branches, and can make a real mode imaginary. Without the LO–TO splitting, its longitudinal modes may be too low at ζ = 0, and any interpolated point is less sure.", "A negative frequency is an imaginary one.", "Wavevectors q are in the reciprocal axes of the conventional cell.", "The remaining notes are on the crystal's structure and ground state.", "r²SCAN can choose the wrong magnetic order, or give one to a crystal that really has none."], "caution": "Some of these results are doubtful; see the notes after them.", "values": {"has_imaginary_modes": true, "most_imaginary_frequency_cm-1": -25, "most_imaginary_at": "q = (0, 0, 1)", "highest_frequency_cm-1": 387, "optical_frequencies_at_gamma_cm-1": [63, 68, 94, 99, 104, 108, 123, 126, 135, 146, 172, 179, 188, 194, 198, 199, 203, 209, 210, 230, 230, 231, 244, 270, 270, 271, 271, 273, 285, 292, 292, 342, 343, 344, 347, 349, 351, 367, 368], "frequencies_at_zone_boundary_cm-1": {"q = (0, 0, 1)": [-25, 72, 72, 89, 91, 93, 94, 121, 134, 137, 138, 140, 174, 182, 182, 183, 183, 207, 209, 210, 212, 215, 219, 224, 230, 244, 245, 247, 247, 251, 272, 279, 294, 296, 330, 339, 342, 342, 348, 348, 386, 387], "q = (1/2, 0, 1/2)": [-8, 54, 66, 74, 91, 93, 96, 104, 116, 140, 156, 159, 161, 177, 183, 192, 196, 205, 206, 217, 219, 219, 221, 238, 242, 243, 245, 259, 261, 264, 265, 265, 277, 278, 339, 342, 343, 347, 353, 362, 374, 385], "q = (0, 1/2, 1/2)": [50, 53, 62, 69, 90, 92, 112, 115, 127, 143, 148, 158, 161, 173, 191, 196, 199, 203, 206, 207, 209, 217, 225, 226, 227, 247, 254, 261, 263, 264, 264, 276, 280, 283, 327, 345, 345, 346, 346, 366, 381, 382], "q = (1/2, 1/2, 0)": [67, 67, 74, 74, 100, 100, 111, 111, 131, 131, 156, 156, 174, 174, 190, 190, 199, 199, 208, 208, 223, 223, 231, 231, 235, 235, 243, 243, 253, 253, 286, 286, 288, 288, 331, 331, 341, 341, 354, 354, 379, 379]}, "dispersion_cm-1": {"(ζ, 0, 0)": {"ζ = 0": [0, 0, 0, 63, 68, 94, 99, 104, 108, 123, 126, 135, 146, 172, 179, 188, 194, 198, 199, 203, 209, 210, 230, 230, 231, 244, 269, 270, 271, 271, 273, 285, 292, 292, 342, 343, 344, 347, 349, 351, 367, 368], "ζ = 1/2*": [-24, 66, 68, 71, 86, 103, 104, 108, 121, 135, 149, 155, 161, 182, 185, 196, 202, 204, 207, 213, 220, 222, 223, 228, 229, 242, 246, 249, 258, 263, 266, 268, 287, 294, 338, 341, 344, 345, 356, 359, 374, 380], "ζ = 1": [-25, 72, 72, 89, 91, 93, 94, 121, 134, 137, 138, 140, 174, 182, 182, 183, 183, 207, 209, 210, 212, 215, 219, 224, 230, 244, 245, 247, 247, 251, 272, 279, 294, 296, 330, 339, 342, 342, 348, 348, 386, 387]}, "(0, ζ, 0)": {"ζ = 0": [0, 0, 0, 63, 68, 94, 99, 104, 108, 123, 126, 135, 146, 172, 179, 188, 194, 198, 199, 203, 209, 210, 230, 230, 231, 244, 269, 270, 271, 271, 273, 285, 292, 292, 342, 343, 344, 347, 349, 351, 367, 368], "ζ = 1/2*": [49, 63, 66, 78, 91, 94, 110, 121, 131, 133, 133, 147, 175, 184, 191, 192, 193, 204, 206, 207, 209, 220, 221, 228, 231, 233, 256, 262, 263, 265, 268, 272, 284, 284, 334, 345, 346, 347, 347, 362, 377, 381], "ζ = 1": [-25, 72, 72, 89, 91, 93, 94, 121, 134, 137, 138, 140, 174, 182, 182, 183, 183, 207, 209, 210, 212, 215, 219, 224, 230, 244, 245, 247, 247, 251, 272, 279, 294, 296, 330, 339, 342, 342, 348, 348, 386, 387]}, "(0, 0, ζ)": {"ζ = 0": [0, 0, 0, 63, 68, 94, 99, 104, 108, 123, 126, 135, 146, 172, 179, 188, 194, 198, 199, 203, 209, 210, 230, 230, 231, 244, 269, 270, 271, 271, 273, 285, 292, 292, 342, 343, 344, 347, 349, 351, 367, 368], "ζ = 1/2*": [-19, 43, 66, 68, 69, 96, 101, 110, 122, 132, 136, 146, 147, 173, 179, 182, 194, 204, 206, 206, 210, 215, 222, 227, 235, 246, 252, 256, 264, 268, 270, 277, 288, 297, 333, 342, 345, 346, 348, 350, 377, 379], "ζ = 1": [-25, 72, 72, 89, 91, 93, 94, 121, 134, 137, 138, 140, 174, 182, 182, 183, 183, 207, 209, 210, 212, 215, 219, 224, 230, 244, 245, 247, 247, 251, 272, 279, 294, 296, 330, 339, 342, 342, 348, 348, 386, 387]}}, "density_of_states": {"bin_width_cm-1": 20, "percent_of_modes": [0, 1, 2, 6, 4, 6, 5, 5, 4, 8, 11, 9, 8, 7, 5, 0, 3, 11, 3, 2], "percent_imaginary": 0.4}, "mean_frequency_cm-1": null, "zero_point_energy_meV_per_atom": null, "vibrational_entropy_J_per_K_mol_atoms": null, "isochoric_heat_capacity_J_per_K_mol_atoms": null}, "structure": {"cell": {"a": 7.332, "b": 7.536, "c": 10.797}, "sites": [["Mg", "4e", 0, 0.25, 0.6259], ["In", "4a", 0, 0, 0], ["Ti", "4c", 0.25, 0.25, 0.25], ["S", "8h", 0, 0.0204, 0.2463], ["S", "8i", 0.2427, 0.25, 0.0171]], "relaxed_in": "r²SCAN", "starting_structure": "a calculated one from the Materials Project"}, "ground_state": {"method": "r²SCAN", "program": "our DFT code", "energy_above_hull_meV_per_atom": 55, "magnetic_order": "antiferromagnetic"}, "notes_on_the_results": {"notes": ["With so small a gap the electrons are smeared by 0.15 eV, as a metal's are, which can put some of them across it.", "The band gap in r²SCAN is too small for Born charges, so the LO–TO splitting is left out near Γ, and the top of each band of modes may be too low. So may the highest frequency, and any gap between the bands may be too wide or not be real.", "There are imaginary modes at 2 of the 5 wavevectors that were calculated. The lowest calculated mode is 25i cm⁻¹ at the zone-boundary point q = (0, 0, 1). It has 65% of its kinetic energy on In and 35% on S. In moves furthest. So the crystal would distort at 0 K, unless zero-point motion prevents it. Heat can make such a structure stable, which harmonic phonons can't show.", "The sums over the modes don't count as values, since they need every mode to be real. With every imaginary mode, which is 0.4% of all, taken as a real one of the same size, the sums over the zone give a mean frequency of 216 cm⁻¹, a zero-point energy of 40.1 meV per atom, and at 298 K an entropy of 28.4 and a heat capacity of 22.5 J/(K·mol of atoms). The lowest gap in the spectrum runs from 298 to 325 cm⁻¹.", "The forces are those of its calculated antiferromagnetic order at 0 K.", "The remaining notes are on the crystal's structure and ground state.", "Calculated moments can open a gap as narrow as this crystal's in one that is really a metal, as r²SCAN's do in TaSe₂, though a real gap may also be wider."]}, "run_times": {"this_property": ["Our DFT code, r²SCAN single point, 87 runs (spin-polarised): from 16 s (14 atoms, 128 k-points) to 9.2 min (28 atoms, 192 k-points) on 16 vCPUs, summing to 3.5 h.", "phonopy, phonon spectrum and thermal properties from given force constants (14 atoms): 2 s on 4 vCPUs (AMD EPYC).", "phonopy, phonon density of states from given force constants (14 atoms): 1 s on 4 vCPUs (AMD EPYC).", "phonopy, phonon dispersion from given force constants (14 atoms): 1 s on 4 vCPUs (AMD EPYC).", "Together these used 55 vCPU-hours."]}}